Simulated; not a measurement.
{"formula": "Pb3WO6", "space_group": "P2_1/c", "property": "refractive index and optical absorption", "method": {"name": "r²SCAN+rVV10 by independent particles, moved to HSE06's gap, without excitons, local fields, phonons or spin–orbit coupling", "program": "dft", "known_error": "In our tests on 54 crystals with direct gaps over 1.2 eV, it missed the refractive index measured below the gap by 3% on average, while Abbe numbers were about a quarter too high, and absorption near the edge was often only half the measured."}, "notes": ["If p, d or f levels of Pb and W form a band edge, spin–orbit coupling mixes them, which can brighten a weak or forbidden transition, though not one that parity forbids.", "The onsets share the error of HSE06's gap. In our tests on 25 oxides of early transition metals to which it gave 2 to 4 eV, HSE06 missed the measured gap, mostly an edge of absorption, by 0.4 eV on average, and was usually too wide.", "Coordinates of k are in the reciprocal axes of the conventional cell.", "The remaining notes are on the crystal's structure and ground state.", "A real form can lie above another if it is made at high pressure or temperature. DFT can also misrank two forms, as r²SCAN puts rutile above anatase, and hcp Co above bcc.", "The gap in r²SCAN+rVV10 is typically 20 to 30% too narrow, by our tests.", "With spin–orbit coupling a gap in r²SCAN+rVV10 is usually too narrow, so it needn't be nearer the real one than the gap without."], "caution": "Some of these results are doubtful; see the notes after them.", "values": {"refractive_index_at_long_wavelengths": 2.34, "electronic_permittivity": 5.47, "refractive_index_at_589_nm": 2.46, "refractive_index_at_589_nm_by_polarisation": {"along b": 2.42, "at 33° from a": 2.44, "at 36° from c": 2.53}, "birefringence_at_long_wavelengths": 0.074, "birefringence_at_589_nm": 0.102, "abbe_number": 14, "onset_of_direct_absorption_at_1_per_μm_eV": 3.46, "onset_above_band_gap_eV": 0.41, "onset_of_direct_absorption_at_10_per_μm_eV": 3.77, "direct_absorption_at_589_nm_per_μm": 0, "efficiency_of_an_ideal_solar_cell_0.5_μm_thick_by_direct_absorption_percent": 1.5}, "structure": {"cell": {"a": 7.912, "b": 8.583, "c": 10.009, "beta": 93.29}, "sites": [["Pb", "4e", -0.0054, 0.2007, 0.502], ["Pb", "4e", 0.2278, 0.5045, 0.7374], ["Pb", "4e", 0.2874, -0.0345, 0.7867], ["W", "4e", 0.4907, 0.6932, 0.0107], ["O", "4e", 0.0434, -0.0042, 0.6412], ["O", "4e", 0.2629, 0.6745, 0.9069], ["O", "4e", 0.3052, 0.1889, 0.3879], ["O", "4e", 0.3571, 0.7533, 0.1483], ["O", "4e", 0.448, 0.0328, 0.6124], ["O", "4e", 0.5433, 0.6366, 0.4211]], "relaxed_in": "r²SCAN+rVV10", "starting_structure": "a calculated one from the Materials Project"}, "ground_state": {"method": "r²SCAN+rVV10", "program": "dft", "energy_above_hull_meV_per_atom": 45, "magnetic_order": "none"}, "notes_on_the_results": {"notes": ["Every transition is moved up by 0.69 eV, which makes the least direct gap 3.07 eV, as in HSE06. The band gap in HSE06 is 3.05 eV, and without phonons nothing is absorbed between the two.", "The transition across r²SCAN+rVV10's least direct gap, at a point near k = (0.09, 0, 0.04), is forbidden or nearly so: its Kane energy 2|p|²/m is under 0.01 eV. The first transition at that point whose mean Kane energy is 1 eV or more lies 1.13 eV higher.", "Direct absorption that is under 1 per μm, but can still matter in a thick piece, begins at the least direct gap of 3.07 eV.", "The polarisations' onsets lie close together: their spread, from where one reaches 1 per μm to where all do, is 0.03 eV.", "Up to 10 eV, the mean ε₂, smoothed by 0.1 eV, has a peak of 7.3 at 5.5 eV.", "Sunlight (AM1.5G) offers 1.6 mA/cm² above the band gap of 3.05 eV, of which a film 500 nm thick on a mirror, with no reflection at its front, absorbs 0.6. With only the radiative loss of a perfect absorber with that gap, a film's efficiency would be 1.5%.", "Spin–orbit coupling, which is left out, narrows the least direct gap by 0.12 eV, and may move the onsets by as much.", "The remaining notes are on the crystal's structure and ground state.", "The crystal's relaxation moved far from the starting structure.", "The crystal's strongest bonds, judged by their lengths, formed chains before its relaxation, and now form a three-dimensional network.", "The crystal lies 45 meV per atom above another structure of this formula, one built by analogy with a form of Pb₃UO₆, in space group Pna2_1.", "The ground state's band edges weren't searched for again with spin–orbit coupling, so its gap with that may be too wide."]}, "run_times": {"this_property": ["HSE06 single point with band energies (40 atoms, 3×3×3 k-mesh, bands at 9 k-points): 47 s on 32 vCPUs (AMD EPYC).", "r²SCAN+rVV10 single point with independent-particle optics (40 atoms, 36 k-points, 340 bands, k·p interpolation between the k-points): 53 s on 16 vCPUs (AMD EPYC).", "r²SCAN+rVV10 single point with independent-particle optics (40 atoms, 36 k-points, 1 k-point for the optics, 80 empty bands): 38 s on 16 vCPUs (AMD EPYC).", "Together these used 49 vCPU-minutes."]}}